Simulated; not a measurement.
{"reaction": "SnH2(C2H4) → SnH2 + C2H4", "what": "Loss of C2H4 from (ethylene)dihydridotin as a neutral molecule, in the gas", "ligands": {"C2H4": "ethylene"}, "about": "Each species is calculated as one uncharged molecule in vacuum, in its lowest form found, whatever its form in a real solid, liquid or vapour. Molecules are chosen to fill series, and some have never been made.", "series": ["Loss of C2H4 from MH2(C2H4) as a neutral molecule, in the gas", "Loss of L from SnH2L as a neutral molecule, in the gas"], "method": {"program": "The DFT code, in Gaussian basis sets, with all electrons and scalar relativity (X2C).", "structures": "Shapes, conformers and spins were searched with the learned potential OrbMol-v2. The lowest few of each spin were then relaxed in PBE0-D3(BJ), which also gave the harmonic vibrations. That used x2c-TZVPPall on C and H, and the energies' basis on other atoms.", "energies": "Single points on those structures, each with a search for lower electronic states, in x2c-TZVPPall (quadruple zeta from K on) with added diffuse functions, and with no counterpoise correction. Open shells are unrestricted, and so is a singlet where that lowers it. Each species has the spin that is lowest in ωB97M-V, which is the main method. ωB97M(2) is a double hybrid.", "CCSD(T)": "On restricted Hartree–Fock orbitals, in x2c-TZVPPall, plus MP2's change on going to x2c-QZVPPall with added diffuse functions. Hf to Hg instead have cc-pwCVTZ-PP and cc-pwCVQZ-PP, with core potentials. The valence is correlated, with any shells just under it, and the rest is frozen. It isn't extrapolated to a complete basis.", "thermal_terms": "An ideal gas at 1 bar, of rigid rotors with PBE0-D3(BJ)'s unscaled harmonic vibrations. The entropy of modes under about 100 cm⁻¹ is damped by Grimme's formula. Only one conformer counts, so entropies and free energies of floppy molecules are rough. All the methods share these terms, and the spin–orbit shift.", "charges_and_bond_orders": "Intrinsic charges and spin populations come from the DFT code's own form of intrinsic atomic orbitals, and bond orders are Wiberg–Mayer indices in similar orbitals.", "spin_orbit_coupling": "Its shift is that of self-consistent two-component PBE0, in a triple-zeta basis with spin–orbit core potentials on heavy atoms. A light degenerate radical has its first-order lowering instead, and a free F, Cl or Br atom has its hydride's shift plus that lowering (an atom's from the DFT code's built-in PBE atom)."}, "check_against_measurements": "This reaction counts as unchecked, as the check had too few cases like it. On 25 measured binding enthalpies of neutral ligands (mostly CO on transition metals, and amines and ethers on group 13), ωB97M-V is off by a mean of 13 kJ/mol (12%), and misses the marks that were set beforehand.", "check_of_the_search": "Of 139 random reactions that were searched again, with 2.5 times the effort and other random starts, 0 of 263 species and 2 of 32 saddles came out over 4 kJ/mol lower. The largest fall in a barrier was 41 kJ/mol (13%). The reaction enthalpies moved by a mean of 0.1 kJ/mol (0.04%). That leaves out 1 whose repeat hadn't ended.", "products_less_reactants": {"enthalpy_at_298_K_kJ_per_mol": {"ωB97M-V": 51.0, "PBE0-D3(BJ)": 65.1, "r²SCAN-D4": 70.6, "ωB97M(2)": 54.0, "CCSD(T)": 50.4}, "agreement": "The 5 values agree on its sign. They span 20 kJ/mol, or 40% of ωB97M-V's.", "its_parts_kJ_per_mol": {"ωB97M-V electronic energy": 59.5, "spin–orbit shift": -0.9, "PBE0-D3(BJ) zero-point energy": -11.1, "heating to 298 K": 3.5}, "PBE0-D3(BJ)_entropy_at_298_K_J_per_mol_K": 133, "ωB97M-V_Gibbs_energy_at_1_bar_kJ_per_mol": {"298 K": 11, "500 K": -16, "700 K": -42}, "D3(BJ)_dispersion's_part_of_PBE0's_value_kJ_per_mol": 7.9}, "the_broken_bond_in_PBE0-D3(BJ)": {"ligand": "C2H4", "binds": "by 2 of its 2 possible donor atoms", "distances_Å": {"Sn–C": [2.502, 2.699]}, "sum_of_those_bonds'_orders": 0.71, "ligand's_intrinsic_charge_e": 0.1, "ligand's_Bader_charge_e": 0.0, "electronic_energy_to_part_the_unrelaxed_fragments_kJ_per_mol": 80, "their_relaxation_afterwards_kJ_per_mol": {"the rest": -1, "the ligand": -6}}, "ceilings_on_the_rate": {"method": "A rough ceiling, as no path was searched: the equilibrium constant, times the rate at which the two products would rejoin if every collision of hard spheres 5 Å across did so, and at most kT/h. A barrier to rejoining, a change of spin or the need to line up makes the real rate lower, perhaps by powers of ten. It's the forward rate alone, in the high-pressure limit, so a small molecule at a reactor's pressure can be far slower, and a surface far faster. The rates aren't checked against measurements, and an error of 10 kJ/mol changes one 8-fold at 300 °C. The methods share their entropies, whose error can be tenfold too, and isn't in the spread.", "200 °C": {"log10_of_the_rate_per_s": {"ωB97M-V": 11.2, "PBE0-D3(BJ)": 9.7, "r²SCAN-D4": 9.1, "ωB97M(2)": 10.9, "CCSD(T)": 11.3}, "spread_across_methods_in_powers_of_ten": 2.2, "in_ωB97M-V": {"set_by": "the products' parting", "ΔH_kJ_per_mol": 49, "log10_of_the_prefactor_of_exp(−ΔH/RT)_per_s": 16.7}}, "300 °C": {"log10_of_the_rate_per_s": {"ωB97M-V": 12.2, "PBE0-D3(BJ)": 10.9, "r²SCAN-D4": 10.4, "ωB97M(2)": 11.9, "CCSD(T)": 12.2}, "spread_across_methods_in_powers_of_ten": 1.8, "in_ωB97M-V": {"set_by": "the products' parting", "ΔH_kJ_per_mol": 48, "log10_of_the_prefactor_of_exp(−ΔH/RT)_per_s": 16.5}}, "400 °C": {"log10_of_the_rate_per_s": {"ωB97M-V": 12.8, "PBE0-D3(BJ)": 11.7, "r²SCAN-D4": 11.3, "ωB97M(2)": 12.6, "CCSD(T)": 12.8}, "spread_across_methods_in_powers_of_ten": 1.6, "in_ωB97M-V": {"set_by": "the products' parting", "ΔH_kJ_per_mol": 46, "log10_of_the_prefactor_of_exp(−ΔH/RT)_per_s": 16.4}}}, "species": [{"species": "SnH2(C2H4)", "name": "(ethylene)dihydridotin", "formula": "C2H6Sn", "spin": "singlet", "starts_relaxed": {"by the learned potential": 40, "by DFT, until clearly higher": 2}, "in_PBE0-D3(BJ)": {"bonds_to_the_centre": [{"ligand": "H", "count": 2, "distances_Å": {"Sn–H": 1.764}, "bond_order": 0.94, "relaxed_force_constant_N_per_m": 175, "ligand's_intrinsic_charge_e": -0.16}, {"ligand": "C2H4", "count": 1, "binds": "by 2 of its 2 possible donor atoms", "distances_Å": {"Sn–C": [2.502, 2.699]}, "sum_of_those_bonds'_orders": 0.71, "ligand's_intrinsic_charge_e": 0.1}], "angles_degrees": {"C2H4–Sn–H": [85], "H–Sn–H": [95]}, "centre's_charge_e": {"intrinsic": 0.23, "Bader": 0.81}, "dipole_moment_D": 2.11, "highest_filled_level_eV": -6.11, "orbital_gap_eV": 4.61, "zero_point_energy_kJ_per_mol": 170.7, "entropy_at_298_K_J_per_mol_K": 316, "strongest_harmonic_infrared_bands_[cm⁻¹,km/mol]": [[525, 32], [754, 74], [950, 45], [1730, 269], [1741, 388]], "atoms_Å": "Sn 0.000 0.000 0.000; H 0.951 0.427 1.424; H -1.465 -0.364 0.914; C 0.801 -2.367 -0.120; C 0.517 -2.358 1.206; H 1.808 -2.188 -0.479; H 0.092 -2.751 -0.843; H -0.457 -2.650 1.575; H 1.264 -2.087 1.940"}}, {"species": "SnH2", "name": "tin dihydride", "formula": "H2Sn", "spin": "singlet", "spins_tried": ["singlet", "triplet"], "starts_relaxed": {"by the learned potential": 18, "by DFT, until clearly higher": 6}, "in_PBE0-D3(BJ)": {"bonds_to_the_centre": [{"ligand": "H", "count": 2, "distances_Å": {"Sn–H": 1.774}, "bond_order": 0.97, "relaxed_force_constant_N_per_m": 176, "ligand's_intrinsic_charge_e": -0.16}], "angles_degrees": {"H–Sn–H": [91]}, "centre's_charge_e": {"intrinsic": 0.32, "Bader": 0.84}, "dipole_moment_D": 0.67, "highest_filled_level_eV": -6.62, "orbital_gap_eV": 3.63, "zero_point_energy_kJ_per_mol": 25.4, "entropy_at_298_K_J_per_mol_K": 230, "strongest_harmonic_infrared_bands_[cm⁻¹,km/mol]": [[786, 76], [1730, 846]], "atoms_Å": "Sn 0.000 0.000 0.000; H 1.169 0.105 -1.330; H 1.075 -1.102 0.882"}}, {"species": "C2H4", "name": "ethylene", "formula": "C2H4", "smiles": "C=C", "spin": "singlet"}], "run_times": ["search over shapes, conformers and spins, with the learned potential OrbMol-v2, 3 runs (3 to 9 atoms): 14 to 52 s each on 4 vCPUs (AMD EPYC).", "PBE0-D3(BJ) relaxations and vibrations, in the DFT code, 3 runs (3 to 9 atoms): 10 to 111 s each on 4 vCPUs (AMD EPYC).", "single points in four functionals, with PBE0's charges and bond orders, in the DFT code, 3 runs (3 to 9 atoms): 17 to 65 s each on 4 vCPUs (AMD EPYC).", "PBE0 single points without and with spin–orbit coupling, in the DFT code, 3 runs (3 to 9 atoms): 3 to 8 s each on 4 vCPUs (AMD EPYC).", "CCSD(T) in a triple-zeta basis, and MP2 in a quadruple-zeta one, in the DFT code (9 atoms): 22 s on 8 vCPUs (AMD EPYC).", "CCSD(T) in a triple-zeta basis, and MP2 in a quadruple-zeta one, in the DFT code, 2 runs (3 to 6 atoms): 5 to 6 s each on 4 vCPUs (AMD EPYC).", "PBE0-D3(BJ) single points of the two unrelaxed fragments, in the DFT code (3 atoms): 10 s on 4 vCPUs (AMD EPYC)."]}